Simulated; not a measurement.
{"material": "amorphous SiO₂/largely crystalline HfO₂ with an oxide layer of 75% Ac and 25% Eu", "family": "dipole layers between amorphous silica and largely crystalline hafnia", "design": {"dopant": "Eu", "codopant": "Ac", "share": 75}, "added_cations_1e14_per_cm2": {"Ac": 5.44, "Eu": 1.81}, "method": "Learned potentials made this structure. NEP89 quenched the two films, and PET-MAD relaxed them, and then, with every mass set to 25 u, melted the middle of the stack at 5000 K, held it at 3200 K for 4.5 ps, cooled it to 1400 K in 9 ps and then to 100 K, and relaxed it. r²SCAN in VASP at 420 eV (PAW, Γ point, dipole correction) then relaxed it for up to 12 steps, towards 0.12 eV/Å. Atoms tagged 0 stayed where the potentials put them, and those tagged 2 moved as one body. A threshold shift is the vacuum step of a blank, which is the same stack with a layer of HfO₂, less this stack's. The learned potential is poor for open 4f shells, so it melted Y in place of Eu, and only the DFT relaxation tells the two apart. There Eu is trivalent, with its 4f electrons held in the core, so their levels are left out of the gap. Our DFT code has no PAW file of Eu, Gd or Yb with 4f in the core, so VASP calculated these cells. The undoped ones are our DFT code's.", "check_against_measurements": "This method missed its check: for six elements, differences between mean shifts were 0.32 V off, where 0.25 was allowed and predicting no change gives 0.44. That supports a large change's direction, and not its size. The other quantities are unchecked. No measured shift was compared for Ac. No measured shift was compared for Eu.", "limits": "There is no silicon channel, gate metal or fixed charge, and the layer was put at the interface by hand. The potentials have no explicit long-range electrostatics. PET-MAD's energies favour large dipoles more than r²SCAN's do, so it probably exaggerates differences between layers. The slab's free faces can set its gap. The melt's height is fixed by an assumed volume for each oxide, which the added thickness mostly repeats.", "note": "This is one small glass. Its step scatters from glass to glass by 0.6 to 1.2 V, depending on the layer, so only the mean of many is a prediction. A state's shares are of its weight inside VASP's PAW spheres, and another division would give other shares.", "zero_of_the_shifts": "The blank only adds HfO₂ to HfO₂, which should shift nothing, yet its vacuum step lies 0.26 ± 0.05 V from that of the stack with no layer, for an unknown cause. So the zero of these shifts is unsure by about that much, and those from the blank were mostly more negative than the measured ones.", "threshold_shift_of_all_cells_V": {"mean": -0.591, "standard_error": 0.068, "cells": 127, "mean_from_the_stack_with_no_layer": -0.326}, "r2SCAN": {"vacuum_step_hafnia_less_silica_eV": -1.337, "slab_gap_eV": 4.08, "highest_filled_state_shares": {"O": 0.94, "Si": 0.01, "Hf": 0.0, "Eu": 0.0, "Ac": 0.05}, "lowest_empty_state_shares": {"O": 0.14, "Si": 0.0, "Hf": 0.86, "Eu": 0.0, "Ac": 0.0}, "threshold_shift_V": -0.271, "largest_force_left_eV_per_angstrom": 0.111, "dopants": {"Ac": {"effective_coordination_number": 6.55, "oxygen_bond_angstrom": 2.566, "share_of_its_oxygens_on_Si": 0.53, "share_of_its_oxygens_on_Hf": 0.53}, "Eu": {"effective_coordination_number": 5.69, "oxygen_bond_angstrom": 2.328, "share_of_its_oxygens_on_Si": 0.58, "share_of_its_oxygens_on_Hf": 0.42}}, "Si_O_Si_bridges": 40, "oxygens_on_one_Si": 16, "O_O_bonds": 0}, "structure_from_the_learned_potentials": {"cell_angstrom": [10.5, 10.5, 29.0], "elements": "O O O Si O Si O Si O O O Si Si O Si O Si O O Si O O O Si Si O O O Si Si O Si O Si O Si O Si O Si O O Si O Si O O O O Si O O O O O O O O O O Si O Si O Si O O O O O Si O Hf Hf O Hf O O O O O O Hf O Hf Hf O Hf O Hf O O O O O Hf Hf Hf O O Hf O Hf O O O O Hf Hf O O O Hf O O O Hf O O Hf O O O Hf O O O O O O Hf O Hf O O O Hf O O Hf O O Hf O O O Eu O O O O Ac O Ac Eu Ac Ac O O O Ac O Ac O", "tags": "11101001101000111110100100000011100101010110010010110101001111001000111022211212212212111122111211121212112121212212112221222121211121221212122111111111111111111111", "positions_angstrom": [[2.601, 5.778, 9.757], [2.46, 8.525, 14.352], [2.374, 9.804, 9.685], [3.048, 6.274, 8.236], [5.752, 6.073, 9.846], [3.704, 4.766, 5.771], [3.866, 1.414, 7.282], [1.408, 8.051, 13.24], [7.467, 6.104, 18.077], [5.513, 8.206, 5.157], [4.655, 0.475, 9.644], [8.765, 9.824, 6.089], [5.03, 0.634, 8.098], [2.208, 0.648, 5.333], [10.047, 9.322, 11.443], [6.327, 7.474, 12.02], [5.671, 7.326, 8.773], [6.747, 10.104, 11.916], [8.846, 1.729, 9.48], [8.962, 6.721, 6.28], [4.119, 5.978, 11.93], [8.94, 5.704, 7.56], [10.147, 10.12, 5.245], [2.552, 5.763, 11.38], [7.987, 1.631, 8.076], [7.657, 6.452, 5.31], [0.04, 3.918, 8.717], [5.44, 9.821, 7.207], [5.764, 9.775, 5.6], [8.961, 4.293, 8.357], [0.91, 9.336, 12.355], [6.015, 8.867, 11.199], [0.936, 1.396, 8.912], [3.611, 1.467, 5.681], [2.461, 5.691, 5.168], [5.668, 6.081, 11.453], [8.666, 0.412, 7.279], [7.873, 10.466, 13.101], [1.766, 6.825, 7.415], [1.022, 10.272, 8.913], [6.324, 6.992, 7.354], [8.146, 4.377, 9.74], [3.952, 1.25, 13.215], [6.371, 1.542, 8.149], [6.106, 6.777, 5.748], [7.802, 9.312, 14.238], [8.414, 3.063, 7.427], [5.112, 5.533, 5.345], [10.348, 9.67, 9.868], [1.471, 6.856, 5.806], [6.342, 8.563, 9.62], [9.243, 0.075, 12.194], [4.819, 0.511, 5.005], [5.146, 2.314, 12.837], [8.879, 8.308, 6.685], [4.397, 9.011, 11.281], [3.632, 4.993, 7.392], [3.628, 3.132, 5.359], [9.215, 7.984, 11.636], [3.212, 0.738, 11.844], [8.247, 5.813, 16.643], [6.329, 4.92, 12.338], [1.202, 9.896, 5.751], [1.726, 8.403, 5.272], [3.581, 10.254, 10.623], [1.096, 9.805, 7.356], [4.09, 7.516, 8.435], [7.354, 10.024, 5.272], [7.726, 1.467, 13.66], [2.226, 4.411, 12.212], [10.417, 2.469, 9.561], [10.402, 6.494, 5.539], [4.16, 9.403, 23.561], [9.417, 9.398, 23.573], [5.307, 0.65, 23.995], [5.74, 0.412, 18.722], [1.783, 4.163, 20.345], [0.38, 2.398, 22.177], [0.564, 1.28, 15.695], [5.632, 5.902, 22.176], [5.303, 4.153, 23.99], [3.5, 3.424, 18.369], [4.156, 5.9, 23.561], [8.163, 2.398, 21.99], [7.82, 9.132, 16.295], [1.498, 0.65, 22.459], [9.723, 9.301, 17.14], [3.383, 4.973, 16.938], [9.623, 4.299, 19.665], [8.436, 5.907, 19.963], [0.383, 9.4, 22.178], [8.158, 5.902, 21.99], [1.622, 0.554, 20.351], [9.146, 2.766, 17.688], [4.688, 8.98, 19.18], [1.493, 7.649, 22.455], [8.12, 2.53, 19.686], [2.572, 2.333, 19.823], [4.492, 3.92, 15.613], [2.867, 0.655, 23.934], [2.76, 5.918, 19.873], [0.06, 7.645, 23.988], [2.775, 9.567, 19.597], [5.302, 7.651, 23.992], [1.145, 2.12, 18.299], [7.217, 9.321, 18.387], [8.121, 0.651, 23.952], [5.862, 7.497, 18.551], [4.157, 2.4, 23.563], [5.973, 8.114, 16.571], [2.906, 5.897, 21.972], [1.636, 5.722, 18.242], [1.494, 4.148, 22.456], [2.912, 9.411, 21.974], [6.637, 2.205, 18.371], [5.638, 9.403, 22.182], [9.957, 0.875, 17.305], [7.135, 4.196, 20.352], [2.863, 4.152, 23.93], [9.415, 2.396, 23.573], [0.378, 5.897, 22.173], [2.014, 7.732, 20.204], [8.117, 7.651, 23.947], [6.748, 4.151, 22.472], [0.06, 4.147, 23.991], [7.033, 0.633, 20.375], [2.91, 2.398, 21.972], [2.85, 2.291, 13.906], [2.864, 7.652, 23.924], [5.121, 0.465, 16.832], [8.551, 9.401, 19.928], [4.292, 0.186, 14.352], [9.412, 5.896, 23.572], [9.785, 5.438, 17.005], [8.117, 4.15, 23.946], [8.167, 9.408, 21.991], [0.338, 4.016, 18.022], [0.064, 0.647, 23.994], [9.483, 7.642, 19.749], [6.752, 0.652, 22.476], [6.903, 7.496, 20.313], [5.637, 2.4, 22.183], [6.747, 7.651, 22.473], [2.427, 9.554, 17.575], [8.156, 0.624, 16.383], [3.972, 0.896, 19.503], [4.049, 8.955, 15.818], [1.791, 7.012, 12.027], [4.399, 6.073, 18.744], [3.271, 6.83, 16.273], [8.503, 7.224, 15.849], [7.703, 2.999, 11.57], [10.483, 2.61, 11.143], [0.829, 7.559, 16.554], [4.147, 4.136, 13.426], [8.603, 6.486, 13.335], [2.844, 1.681, 16.385], [1.716, 4.024, 16.296], [0.241, 7.32, 14.128], [7.507, 4.796, 15.679], [6.798, 2.497, 15.878], [9.391, 0.619, 19.349], [0.431, 2.658, 13.408], [9.154, 4.173, 13.099]]}, "structure_after_r2SCAN": {"cell_angstrom": [10.5, 10.5, 29.0], "elements": "O O O Si O Si O Si O O O Si Si O Si O Si O O Si O O O Si Si O O O Si Si O Si O Si O Si O Si O Si O O Si O Si O O O O Si O O O O O O O O O O Si O Si O Si O O O O O Si O Hf Hf O Hf O O O O O O Hf O Hf Hf O Hf O Hf O O O O O Hf Hf Hf O O Hf O Hf O O O O Hf Hf O O O Hf O O O Hf O O Hf O O O Hf O O O O O O Hf O Hf O O O Hf O O Hf O O Hf O O O Eu O O O O Ac O Ac Eu Ac Ac O O O Ac O Ac O", "tags": "11101001101000111110100100000011100101010110010010110101001111001000111022211212212212111122111211121212112121212212112221222121211121221212122111111111111111111111", "positions_angstrom": [[2.595, 5.745, 9.719], [2.442, 8.605, 14.256], [2.331, 9.732, 9.647], [3.048, 6.274, 8.236], [5.813, 6.059, 9.77], [3.704, 4.766, 5.771], [3.866, 1.414, 7.282], [1.422, 8.11, 13.106], [7.796, 6.154, 17.937], [5.513, 8.206, 5.157], [4.629, 0.411, 9.616], [8.765, 9.824, 6.089], [5.03, 0.634, 8.098], [2.208, 0.648, 5.333], [9.947, 9.344, 11.365], [6.339, 7.468, 11.968], [5.675, 7.337, 8.755], [6.624, 10.109, 11.878], [8.872, 1.726, 9.46], [8.962, 6.721, 6.28], [4.185, 5.99, 11.81], [8.94, 5.704, 7.56], [10.147, 10.12, 5.245], [2.597, 5.852, 11.333], [7.987, 1.631, 8.076], [7.657, 6.452, 5.31], [0.04, 3.918, 8.717], [5.44, 9.821, 7.207], [5.764, 9.775, 5.6], [8.961, 4.293, 8.357], [0.788, 9.386, 12.311], [5.974, 8.848, 11.151], [0.966, 1.402, 8.906], [3.611, 1.467, 5.681], [2.461, 5.691, 5.168], [5.74, 6.062, 11.369], [8.666, 0.412, 7.279], [7.785, 10.433, 13.021], [1.766, 6.825, 7.415], [1.0, 10.275, 8.901], [6.324, 6.992, 7.354], [8.145, 4.38, 9.729], [4.054, 1.275, 13.001], [6.371, 1.542, 8.149], [6.106, 6.777, 5.748], [7.812, 9.248, 14.122], [8.414, 3.063, 7.427], [5.112, 5.533, 5.345], [10.288, 9.701, 9.803], [1.471, 6.856, 5.806], [6.338, 8.584, 9.579], [9.1, 0.098, 12.056], [4.819, 0.511, 5.005], [5.177, 2.335, 12.461], [8.879, 8.308, 6.685], [4.351, 8.937, 11.223], [3.632, 4.993, 7.392], [3.628, 3.132, 5.359], [9.138, 7.991, 11.517], [3.161, 0.699, 11.758], [8.518, 5.919, 16.475], [6.396, 4.917, 12.269], [1.202, 9.896, 5.751], [1.726, 8.403, 5.272], [3.537, 10.184, 10.572], [1.096, 9.805, 7.356], [4.09, 7.516, 8.435], [7.354, 10.024, 5.272], [7.57, 1.397, 13.625], [2.227, 4.564, 12.239], [10.443, 2.473, 9.561], [10.402, 6.494, 5.539], [4.585, 9.414, 23.312], [9.842, 9.409, 23.324], [5.732, 0.661, 23.746], [6.076, 0.433, 18.511], [2.12, 4.185, 20.147], [0.806, 2.409, 21.928], [0.898, 1.284, 15.544], [6.058, 5.913, 21.927], [5.728, 4.164, 23.742], [3.8, 3.558, 18.24], [4.581, 5.911, 23.312], [8.588, 2.41, 21.742], [8.073, 9.21, 16.157], [1.923, 0.661, 22.21], [9.999, 9.355, 17.082], [3.696, 4.986, 16.723], [9.99, 4.336, 19.403], [8.831, 5.934, 19.734], [0.809, 9.411, 21.929], [8.583, 5.913, 21.741], [2.016, 0.549, 20.135], [9.464, 2.791, 17.457], [5.062, 9.03, 19.074], [1.918, 7.66, 22.206], [8.494, 2.548, 19.441], [2.881, 2.365, 19.583], [4.793, 3.815, 15.508], [3.292, 0.666, 23.685], [3.075, 5.91, 19.612], [0.485, 7.656, 23.74], [3.144, 9.56, 19.352], [5.728, 7.662, 23.743], [1.468, 2.162, 18.104], [7.524, 9.345, 18.198], [8.546, 0.662, 23.703], [6.192, 7.535, 18.381], [4.583, 2.411, 23.314], [6.273, 8.068, 16.444], [3.331, 5.908, 21.723], [1.945, 5.749, 17.994], [1.919, 4.159, 22.207], [3.337, 9.422, 21.725], [6.969, 2.222, 18.204], [6.063, 9.414, 21.933], [10.28, 0.889, 17.104], [7.525, 4.214, 20.136], [3.288, 4.162, 23.681], [9.84, 2.407, 23.324], [0.803, 5.908, 21.924], [2.396, 7.729, 20.001], [8.543, 7.662, 23.698], [7.173, 4.162, 22.224], [0.485, 4.158, 23.742], [7.384, 0.622, 20.154], [3.336, 2.409, 21.724], [3.042, 2.327, 13.785], [3.289, 7.663, 23.675], [5.589, 0.374, 16.6], [8.92, 9.416, 19.661], [4.447, 0.21, 14.13], [9.837, 5.907, 23.323], [10.04, 5.4, 16.735], [8.542, 4.16, 23.698], [8.592, 9.419, 21.742], [0.662, 4.039, 17.725], [0.489, 0.658, 23.745], [9.857, 7.657, 19.52], [7.178, 0.662, 22.227], [7.307, 7.546, 20.111], [6.062, 2.412, 21.934], [7.173, 7.662, 22.224], [2.787, 9.45, 17.367], [8.526, 0.656, 16.147], [4.229, 0.948, 19.044], [4.336, 8.901, 15.525], [1.942, 7.207, 11.848], [4.681, 6.179, 18.463], [3.593, 6.723, 15.835], [8.847, 7.355, 15.772], [7.763, 2.894, 11.543], [10.515, 2.618, 11.137], [1.068, 7.577, 16.302], [4.298, 4.18, 13.329], [8.598, 6.459, 13.259], [3.225, 1.659, 16.2], [2.023, 4.031, 16.074], [0.348, 7.202, 13.928], [7.64, 5.047, 15.488], [7.182, 2.629, 15.742], [9.717, 0.688, 19.167], [0.636, 2.862, 13.391], [9.117, 4.08, 13.173]]}, "run_times": ["melt and quench of 2 cells with the learned potential PET-MAD, 64 runs (164 atoms): 3,180 to 7,196 s each on 4 vCPUs (AMD EPYC).", "r²SCAN relaxation in VASP, 128 runs (164 atoms): 1,221 to 12,076 s each on 16 vCPUs (AMD EPYC, Intel Xeon).", "HSE06 single point in VASP, 4 runs (164 atoms): 1,514 to 2,201 s each on 16 vCPUs (AMD EPYC)."]}